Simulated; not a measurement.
{"formula": "GeVTe4", "space_group": "Cmc2_1", "property": "refractive index and optical absorption", "method": {"name": "r²SCAN+rVV10 by independent particles, moved to HSE06's gap, without excitons, local fields, phonons or spin–orbit coupling", "program": "dft", "known_error": "We have no test on magnets, and in our tests on 54 other crystals with direct gaps over 1.2 eV, it missed the refractive index measured below the gap by 3% on average."}, "notes": ["In a magnet one shift for all transitions is crude, and those within an ion's own shell, which colour many such crystals, are missing. Local fields would lower the index and the absorption most for light polarised perpendicular to its layers. In our tests on four layered semiconductors, that index less the one within the layers was 0.2 to 0.6 too high, so a large birefringence may be half the real one, and a small one many times too small or of the wrong sign. If p, d or f levels of Te form a band edge, spin–orbit coupling mixes them, which can brighten a weak or forbidden transition, though not one that parity forbids, and can shrink the spread between polarisations.", "Spin–orbit coupling, which is left out, narrows the band gap by an estimated 0.10 eV, and may move the onsets by as much.", "HSE06 can open a false gap in a magnetic chalcogenide, pnictide or intermetallic compound of V, Cr, Fe, Co or Ni that is really a metal, or make a real gap far too wide: in one of our tests three times the measured one.", "The onsets share the error of HSE06's gap. In our tests on 44 magnetic insulators of 3d metals, HSE06 missed the measured gap, mostly an edge of absorption, by 0.7 eV on average, and was usually too wide.", "The remaining notes are on the crystal's structure and ground state.", "Without a U, the gap in r²SCAN+rVV10 of a compound with moments on an open d shell can be several times too narrow.", "r²SCAN+rVV10 can choose the wrong magnetic order, or give one to a crystal that really has none."], "values": {"refractive_index_at_long_wavelengths": 4.06, "electronic_permittivity": 16.5, "refractive_index_at_589_nm": 4.56, "refractive_index_at_589_nm_by_polarisation": {"along a": 4.36, "along b": 3.88, "along c": 5.35}, "birefringence_at_long_wavelengths": 0.722, "birefringence_at_589_nm": 1.472, "abbe_number": null, "onset_of_direct_absorption_at_1_per_μm_eV": 0.84, "onset_above_band_gap_eV": 0.14, "onset_of_direct_absorption_at_10_per_μm_eV": 1.44, "direct_absorption_at_589_nm_per_μm": 35, "efficiency_of_an_ideal_solar_cell_0.5_μm_thick_by_direct_absorption_percent": 21.0}, "structure": {"cell": {"a": 3.937, "b": 15.878, "c": 10.725}, "sites": [["Ge", "4a", 0, 0.2319, 0], ["V", "4a", 0, 0.3432, 0.1836], ["Te", "4a", 0, 0.0273, 0.7183], ["Te", "4a", 0, 0.1067, 0.4988], ["Te", "4a", 0, 0.2733, 0.7563], ["Te", "4a", 0, 0.3781, 0.4538]], "relaxed_in": "r²SCAN+rVV10", "starting_structure": "a calculated one from the Open Quantum Materials Database"}, "ground_state": {"method": "r²SCAN+rVV10", "program": "dft", "energy_above_hull_meV_per_atom": 64, "magnetic_order": "antiferromagnetic"}, "notes_on_the_results": {"notes": ["Every transition is moved up by 0.19 eV, which makes the least direct gap 0.70 eV, as in HSE06. That is also its band gap.", "The transition across r²SCAN+rVV10's least direct gap is weak: its Kane energy 2|p|²/m is 0.08 eV, as a mean over polarisations (0.25 along a, 0.00 along b and 0.00 along c). The first transition at that point whose mean Kane energy is 1 eV or more lies 0.82 eV higher.", "Some polarisation reaches 1 per μm at 0.76 eV, and at 0.93 eV all of them do, a spread of 0.17 eV. By axis, it is first reached at 0.76 eV along a, 0.91 eV along b and 0.93 eV along c.", "Up to 8 eV, the mean ε₂, smoothed by 0.1 eV, has a peak of 18 at 2.9 eV.", "Light of 589 nm lies above the direct gap, so the index there is the real part of a complex one, which we haven't tested and which can change fast with the wavelength. The mean index doesn't rise from 656 nm to 486, where it is 4.85 and 3.97, so it has no Abbe number.", "Sunlight (AM1.5G) offers 60.8 mA/cm² above the band gap of 0.70 eV, of which a film 500 nm thick on a mirror, with no reflection at its front, absorbs 54.6. With only the radiative loss of a perfect absorber with that gap, a film's efficiency would be 21.0%."]}, "run_times": {"this_property": ["HSE06 single point with band energies (24 atoms, 12 k-points, bands at 6 k-points, spin-polarised): 59 s on 32 vCPUs (AMD EPYC).", "PBEsol+U single point, 5 runs (24 atoms, 6 k-points, spin-polarised): 13 to 23 s each on 4 vCPUs (AMD EPYC), summing to 98 s.", "PBEsol+U search for the lowest filling of the orbitals (24 atoms, 6 k-points, spin-polarised, light settings): 57 s on 4 vCPUs (AMD EPYC).", "HSE06 single point (24 atoms, 12 k-points, spin-polarised): 64 s on 32 vCPUs (AMD EPYC).", "r²SCAN+rVV10 single point with independent-particle optics (24 atoms, 160 k-points, 80-point k-mesh for the optics, 321 bands, k·p interpolation between the k-points, spin-polarised): 4.9 min on 16 vCPUs (AMD EPYC).", "r²SCAN+rVV10 single point with independent-particle optics (24 atoms, 160 k-points, 1 k-point for the optics, 57 empty bands, spin-polarised): 7.0 min on 16 vCPUs (AMD EPYC).", "Together these used 4.4 vCPU-hours."]}}